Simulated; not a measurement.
{"formula": "Hg2GeS4", "space_group": "I-42m", "property": "electric field gradients and quadrupole couplings", "method": {"name": "r²SCAN+rVV10", "program": "dft", "known_error": "These runs use's own PAW data, which differ from the ground state's."}, "notes": ["The gradients are for atoms at rest. Vzz is the tensor's principal value of largest size. A coupling is the size of eQVzz/h, for the isotope's tabulated quadrupole moment Q (Stone, IAEA, INDC(NDS)-0833, 2021).", "Spin–orbit coupling is left out, which can move the gradients at and beside Hg. In our tests it moved some heavy elements' by next to nothing, and Bi's in Bi₂Se₃ by over half.", "We haven't compared a gradient at Hg with measurement, so the known error doesn't cover it.", "The remaining notes are on the crystal's structure and ground state.", "The gap in r²SCAN+rVV10 is typically 20 to 30% too narrow, by our tests."], "caution": "Some of these results are doubtful; see the notes after them.", "values": {"sites": {"Hg": {"Vzz_1e21_V_per_m2": -0.73, "asymmetry": 0.0, "Vzz_axis": "along c", "isotope": "201Hg", "quadrupole_coupling_size_MHz": 6.79, "highest_NQR_line_MHz": 3.4}, "Ge": {"Vzz_1e21_V_per_m2": 2.96, "asymmetry": 0.0, "isotope": "73Ge", "quadrupole_coupling_size_MHz": 14.0, "highest_NQR_line_MHz": 2.34}, "S": {"Vzz_1e21_V_per_m2": 10.4, "asymmetry": 0.95, "isotope": "33S", "quadrupole_coupling_size_MHz": 17.5, "highest_NQR_line_MHz": 9.94}}}, "structure": {"cell": {"a": 5.846, "c": 10.124}, "sites": [["Hg", "4d", 0, 0.5, 0.25], ["Ge", "2a", 0, 0, 0], ["S", "8i", 0.2377, 0.2377, 0.1028]], "relaxed_in": "r²SCAN+rVV10", "starting_structure": "a calculated one, made by putting other elements into a structure from the Materials Project or the Crystallography Open Database and relaxing it with the learned potential PET-OMat"}, "ground_state": {"method": "r²SCAN+rVV10", "program": "dft", "energy_above_hull_meV_per_atom": 15, "magnetic_order": "none"}, "notes_on_the_results": {"notes": ["Where the asymmetry is near 1, Vzz's sign and axis say little.", "The remaining notes are on the crystal's structure and ground state.", "Another structure of this formula, one built by analogy with a form of Hg₂GeSe₄, in space group I-4, lies 10 meV per atom below the crystal."]}, "run_times": {"this_property": ["r²SCAN+rVV10 single point with electric field gradients (7 atoms, 245 k-points): 35 s on 4 vCPUs (Intel Xeon)."]}}